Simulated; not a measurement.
{"fragment": "Al(N(CH3)2)(CH3)2", "formula": "AlC4H12N", "face": "D0₂₃-ZrAl₃(110)", "about": "Part of a network of reactions for the thermal atomic layer deposition of ZrAl3 on itself. The slab was cut from the crystal at rev-vdW-DF2's lattice (a = 4.007, c = 17.296 Å), and is 8.6 Å thick, with its lowest 57% of atoms held and Al outermost. In rev-vdW-DF2 it had the lowest surface energy of 26 endings of 5 low-index faces that aren't polar, each in its smallest cell, at chemical potentials midway between those of the film's equilibria with its two neighbouring solids. In rev-vdW-DF2's tests of this slab with Cl, CO and an adatom, a finer k-mesh than the energies' moved an energy of adsorption by up to 0.03 eV (1.9%), a wider cell (where the site was the same) by 0.01 eV (0.7%), and more held layers by 0.05 eV (3.6%), where the percentages are of those energies' mean size. The film is taken to be this form of the crystal, though it may grow in another, or be amorphous.", "method": "Plane-wave PAW DFT. rev-vdW-DF2 made the structures and vibrations, from starts that learned potentials proposed, and r²SCAN+rVV10, optB88-vdW and RPBE are single points on those structures. optB88-vdW is close kin to rev-vdW-DF2, so their agreement shows little, and RPBE has no dispersion, so it binds large fragments too weakly. A star marks what is adsorbed. Each fragment is alone in its cell on a clean face, where a film that grows is crowded and rough. Energies are electronic, with no zero-point energy unless they say so. The slab is Al66Zr18, with its lowest 48 atoms held, in a cell of 1.47 nm² by 25 Å, with a dipole correction. Its k-mesh is 2×2 shifted for structures and 3×3 shifted for energies, which are extrapolated from a Gaussian smearing of 0.2 eV. Each energy had a search for lower electronic states. rev-vdW-DF2's also tested for a magnet, and the other methods have spin only where it found one. Free molecules and solids were relaxed in rev-vdW-DF2 too, in cells and meshes of their own, and each method has one cutoff for them and the slab. Atoms count as bonded within 1.22 times the sum of their covalent radii plus 0.1 Å, and hollows of different stacking aren't told apart. Wavenumbers are with the slab held still, so by the reduced mass the stretch of a bond to one of its atoms is too low, by up to about half where that atom is much the lighter.", "search": "The learned potential PET-MAD relaxed 112 starts, which were made by docking it at random sites. It then tried 96 changes to the lowest. Another learned potential relaxed 144 more starts. DFT relaxed 5 of the proposed structures.", "known_errors": ["Against 9 binding energies of H, O and small molecules on Ru, Rh and Ir, derived from measurements, the mean absolute error was 0.33 eV (29% of the mean size) in rev-vdW-DF2, 0.49 (43%) in r²SCAN+rVV10, 0.33 (29%) in optB88-vdW and 0.29 (25%) in RPBE. In rev-vdW-DF2, all of them were too strong. RPBE's error is mostly that of NH₃ and two alkanes, which it binds too weakly or not at all. In rev-vdW-DF2, 7 differences between them of over 0.2 eV (0.61 on average) were 25% off, and 100% had the right sign. So rev-vdW-DF2 missed our pass mark (0.2 eV and 25%, with differences under 50% off and 85% right in sign). Trends between faces are barely tested. No measured case had a halogen, a precursor or a large ligand, or was on Mo or a compound.", "In all 26 whole reactions that were checked against tabulated enthalpies (of metal halides, carbonyls and RuO₄), all four methods put the way from the gaseous precursor to the film too far uphill, by a mean 1.6 to 1.9 eV a molecule (47% to 57% of the mean size). Their spread doesn't show this error, and how it's shared among the steps is unknown.", "A random 75 early fragments were searched again, about three times as hard and from another seed. In rev-vdW-DF2 that found a state over 0.1 eV lower (3% of a mean formation energy) in 6 of them, by at most 0.8 eV. The larger ones among them had had about 50 to 65 starts on PET-MAD, where later ones have 112."], "first_starts_that_became_something_else_on_PET-MAD": {"Al(N(CH3)2)(CH3)* + CH3*": 6}, "adsorption_energy_eV": {"reaction": "Al(N(CH3)2)(CH3)2(g) → Al(N(CH3)2)(CH3)2*", "rev-vdW-DF2": -1.98, "r²SCAN+rVV10": -2.22, "optB88-vdW": -1.97, "RPBE": -0.79, "range": "1.43 eV, 82% of their mean size (0.25 eV without RPBE)", "signs": "agree"}, "formation_energy_eV": {"reaction": "Al(solid) + 4 CH4(g) + NH3(g) → Al(N(CH3)2)(CH3)2* + 3.5 H2(g)", "rev-vdW-DF2": 0.86, "r²SCAN+rVV10": 1.0, "optB88-vdW": 0.63, "RPBE": 2.61, "range": "1.98 eV, 155% of their mean size (0.37 eV without RPBE)", "signs": "agree"}, "desorption": {"about": "Whole, by detailed balance with an ideal gas, assuming that every collision sticks with no barrier, on 15 sites a nm². It may react sooner. The adsorbate's atoms vibrate harmonically on a rigid slab, with imaginary modes and those under 50 cm⁻¹ raised to that, which understates the entropy of what is loosely bound.", "°C": [200, 300, 400], "rev-vdW-DF2_zero_point_change_on_adsorbing_eV": 0.04, "free_energy_of_adsorption_at_10_Pa_eV": {"rev-vdW-DF2": [-0.44, -0.13, 0.18], "r²SCAN+rVV10": [-0.67, -0.36, -0.05], "optB88-vdW": [-0.43, -0.12, 0.19]}, "log10_rate_constant_per_s": {"rev-vdW-DF2": [-0.8, 2.7, 5.2], "r²SCAN+rVV10": [-3.3, 0.7, 3.4], "optB88-vdW": [-0.7, 2.8, 5.3], "range": [2.6, 2.1, 1.9]}, "unbound_at_this_structure_or_too_weakly_bound_for_a_rate_in": ["RPBE"]}, "in_rev-vdW-DF2": {"bonded": "Al to 2 Al and 1 Zr; C to 1 Al; N to 1 Al", "bonds_to_the_slab_Å": {"Al1–Al(s)": [2.6, 2.76], "Al1–Zr(s)": [3.06], "C2–Al(s)": [2.21], "N14–Al(s)": [1.99]}, "own_bonds_Å": {"Al1–C2": 2.21, "Al1–C6": 1.98, "Al1–N14": 2.0, "C10–N14": 1.48, "N14–C15": 1.48}, "bader_charge_e": -0.98, "bader_charges_e": {"Al1": 1.49, "C2": -0.87, "C6": -0.7, "C10": 0.3, "N14": -1.5, "C15": 0.29}, "work_function_eV": {"clean": 4.21, "with_it": 3.78}, "d_band_centre_of_the_bonded_atoms_when_clean_eV": 1.24, "largest_move_of_a_slab_atom_Å": 0.13, "wavenumbers_cm-1": "65 81 88 126 145 156 172 178 198 207 254 271 275 284 294 322 383 444 481 526 615 634 650 662 893 1024 1076 1101 1135 1177 1192 1207 1383 1386 1390 1397 1402 1412 1419 1436 1443 1454 2874 2893 2906 2908 2933 2939 2955 2973 2977 2988 2997 3008", "poses_and_their_eV_above_it_on_the_structures_mesh": [["Al to 2 Al and 1 Zr; C to 1 Al; N to 1 Al", 0.0], ["Al to 2 Al and 1 Zr; C to 1 Al; N to 1 Al", 0.05], ["Al to 2 Al; N to 1 Al", 0.24]], "structure_Å": "Al1 0.00 0.00 1.59; C2 -2.10 -0.17 2.24; H3 -2.26 -1.25 2.40; H4 -1.66 0.24 3.16; H5 -3.10 0.30 2.21; C6 0.86 -1.15 2.95; H7 0.59 -0.86 3.97; H8 1.96 -1.11 2.87; H9 0.57 -2.20 2.82; C10 -0.72 2.66 2.89; H11 -0.70 2.26 3.92; H12 -1.73 2.57 2.49; H13 -0.46 3.73 2.93; N14 0.24 1.94 2.03; C15 1.61 2.14 2.56; H16 2.35 1.63 1.93; H17 1.87 3.22 2.59; H18 1.69 1.75 3.59; Zr(s) 0.42 -0.17 -1.44; Al(s) -0.03 2.32 0.09; Al(s) -2.10 0.26 0.07"}, "doubts": ["Some of these results are doubtful; see the notes after them."], "notes_on_the_results": {"doubts": ["In DFT 2 of its 5 starts didn't stay whole, and the lowest of those became Al(N(CH3)2)(CH3)* + CH3*, so this minimum may be a high and short-lived one, whose energy is no guide to how strongly the face binds it."]}, "run_times": ["a search for a fragment's poses with the learned potential PET-MAD (102 atoms): 908 s on 16 vCPUs (AMD EPYC).", "relaxations with a learned potential, and not DFT (102 atoms): 33 s on one shared H100.", "rev-vdW-DF2 relaxation of a slab, 6 runs (84 to 102 atoms): 34 to 349 s each on 16 vCPUs (AMD EPYC, Intel Xeon).", "rev-vdW-DF2 single point on a slab, with a search for lower electronic states, 3 runs (84 to 102 atoms): 63 to 272 s each on 16 vCPUs (AMD EPYC, Intel Xeon).", "r²SCAN+rVV10 single point on a slab, with a search for lower electronic states, 2 runs (84 to 102 atoms): 99 to 170 s each on 16 vCPUs (AMD EPYC).", "optB88-vdW single point on a slab, with a search for lower electronic states, 2 runs (84 to 102 atoms): 46 to 56 s each on 16 vCPUs (AMD EPYC).", "RPBE single point on a slab, with a search for lower electronic states, 2 runs (84 to 102 atoms): 31 to 61 s each on 16 vCPUs (AMD EPYC, Intel Xeon).", "rev-vdW-DF2 force constants of an adsorbate by finite differences in the DFT code, 3 runs (102 atoms): 606 to 1,010 s each on 16 vCPUs (AMD EPYC, Intel Xeon)."]}